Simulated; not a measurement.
{"material": "amorphous SiO₂/largely crystalline HfO₂ with an oxide layer of 75% Zr and 25% Pb", "family": "dipole layers between amorphous silica and largely crystalline hafnia", "design": {"dopant": "Zr", "codopant": "Pb", "share": 25}, "added_cations_1e14_per_cm2": {"Pb": 1.81, "Zr": 5.44}, "method": "Learned potentials made this structure. NEP89 quenched the two films, and PET-MAD relaxed them, and then, with every mass set to 25 u, melted the middle of the stack at 5000 K, held it at 3200 K for 4.5 ps, cooled it to 1400 K in 9 ps and then to 100 K, and relaxed it. r²SCAN at 500 eV (PAW, Γ point, dipole correction) then relaxed it for up to 12 steps, towards 0.12 eV/Å. Atoms tagged 0 stayed where the potentials put them, and those tagged 2 moved as one body. The undoped stacks' and crystalline oxides' values were calculated beforehand in the DFT code, with the same PAW files. A threshold shift is the vacuum step of a blank, which is the same stack with a layer of HfO₂, less this stack's.", "check_against_measurements": "This method missed its check: for six elements, differences between mean shifts were 0.32 V off, where 0.25 was allowed and predicting no change gives 0.44. That supports a large change's direction, and not its size. The other quantities are unchecked. No measured shift was compared for Pb. No measured shift was compared for Zr.", "limits": "There is no silicon channel, gate metal or fixed charge, and the layer was put at the interface by hand. The potentials have no explicit long-range electrostatics. PET-MAD's energies favour large dipoles more than r²SCAN's do, so it probably exaggerates differences between layers. The slab's free faces can set its gap. The melt's height is fixed by an assumed volume for each oxide, which the added thickness mostly repeats.", "note": "This is one small glass. Its step scatters from glass to glass by 0.6 to 1.2 V, depending on the layer, so only the mean of many is a prediction. A state's shares are as the DFT code divides it among the atoms, and another division would give other shares.", "zero_of_the_shifts": "The blank only adds HfO₂ to HfO₂, which should shift nothing, yet its vacuum step lies 0.26 ± 0.05 V from that of the stack with no layer, for an unknown cause. So the zero of these shifts is unsure by about that much, and those from the blank were mostly more negative than the measured ones. This layer's mean shift is negative from the blank and positive from the stack with no layer, so the calculation doesn't show which way it moves a threshold.", "threshold_shift_of_all_cells_V": {"mean": -0.246, "standard_error": 0.059, "cells": 128, "mean_from_the_stack_with_no_layer": 0.019}, "r2SCAN": {"vacuum_step_hafnia_less_silica_eV": -1.18, "slab_gap_eV": 3.97, "highest_filled_state_shares": {"O": 0.95, "Si": 0.0, "Hf": 0.05, "Zr": 0.0, "Pb": 0.0}, "lowest_empty_state_shares": {"O": 0.39, "Si": 0.0, "Hf": 0.1, "Zr": 0.18, "Pb": 0.32}, "threshold_shift_V": -0.369, "largest_force_left_eV_per_angstrom": 0.1, "dopants": {"Pb": {"effective_coordination_number": 3.57, "oxygen_bond_angstrom": 2.384, "share_of_its_oxygens_on_Si": 0.38, "share_of_its_oxygens_on_Hf": 0.5}, "Zr": {"effective_coordination_number": 5.24, "oxygen_bond_angstrom": 2.076, "share_of_its_oxygens_on_Si": 0.48, "share_of_its_oxygens_on_Hf": 0.4}}, "Si_O_Si_bridges": 41, "oxygens_on_one_Si": 14, "O_O_bonds": 0}, "structure_from_the_learned_potentials": {"cell_angstrom": [10.5, 10.5, 29.0], "elements": "O O Si O O O O O O O Si O O O Si Si O O Si Si O O Si Si O O Si O Si Si O Si Si Si Si Si O Si Si O Si O Si O O O O O Si O O O O O O Si O O O O O O O Si O O Si O O O O O Hf O O Hf O O O O O Hf Hf Hf O Hf O O O O Hf O O O Hf O O Hf Hf O O O O O O O Hf O O O Hf Hf Hf O O O O O O O O Hf O O O Hf Hf Hf O Hf O Hf O O Hf O O O O Hf Hf Hf O O O O Zr O O Zr Pb O O O O Zr O O Zr Zr Pb O O O O Zr", "tags": "0101110100101101000010010111110001110000000001010000111101111101111110002112122122111122222122111122112112122111211221212211211212222112112212211111111111111111111111", "positions_angstrom": [[8.918, 8.432, 8.252], [3.464, 0.986, 11.9], [9.775, 1.052, 7.018], [7.997, 10.164, 10.002], [9.779, 8.27, 10.72], [5.75, 0.412, 10.931], [4.837, 8.443, 7.85], [3.185, 7.097, 14.084], [6.283, 1.078, 8.466], [0.777, 1.049, 6.431], [6.324, 6.461, 10.826], [5.702, 6.305, 5.422], [1.041, 10.156, 10.404], [5.007, 6.67, 9.875], [7.134, 6.383, 6.294], [0.403, 9.117, 11.491], [3.78, 4.45, 5.167], [2.109, 9.531, 5.306], [1.842, 8.138, 6.148], [5.511, 2.351, 7.82], [5.965, 6.698, 12.398], [2.535, 3.349, 7.121], [4.111, 5.93, 5.818], [8.036, 3.877, 10.343], [6.579, 3.515, 7.598], [10.195, 10.008, 12.668], [0.485, 1.103, 9.87], [4.007, 3.617, 11.797], [10.03, 7.483, 16.455], [8.486, 8.622, 9.795], [4.159, 5.885, 7.442], [8.142, 3.76, 7.32], [2.794, 3.078, 8.69], [9.646, 1.052, 12.614], [2.716, 4.445, 11.23], [2.017, 6.779, 12.89], [8.94, 2.442, 6.719], [2.239, 0.499, 6.004], [9.228, 8.556, 6.662], [8.087, 7.658, 5.892], [5.133, 6.892, 8.285], [8.111, 5.044, 6.295], [3.501, 2.99, 5.856], [4.367, 2.756, 8.889], [4.866, 2.257, 6.346], [10.048, 1.609, 11.11], [2.849, 6.98, 5.499], [9.028, 4.176, 11.592], [3.508, 9.333, 8.18], [3.264, 0.193, 7.286], [6.653, 6.576, 7.836], [2.259, 8.384, 7.717], [7.362, 7.612, 10.346], [2.814, 5.991, 11.718], [0.798, 5.875, 13.433], [4.293, 10.273, 11.162], [0.204, 7.961, 6.204], [2.601, 4.402, 9.612], [7.463, 2.348, 10.401], [6.846, 4.962, 10.556], [6.447, 7.309, 15.205], [0.113, 1.942, 13.585], [8.663, 4.085, 8.831], [6.927, 0.887, 9.954], [3.654, 9.764, 9.747], [1.492, 8.193, 12.25], [4.035, 2.298, 12.734], [1.75, 1.973, 9.323], [6.705, 10.241, 18.109], [9.102, 10.183, 6.409], [2.8, 1.732, 5.074], [9.939, 0.973, 8.638], [10.322, 8.062, 23.5], [5.167, 0.016, 20.219], [8.655, 2.648, 19.905], [6.821, 2.814, 23.502], [1.582, 5.06, 20.364], [1.574, 4.107, 23.874], [3.321, 1.339, 22.112], [3.322, 0.001, 18.295], [10.32, 9.313, 21.916], [3.321, 2.813, 23.5], [5.088, 1.304, 18.461], [8.54, 1.207, 18.343], [1.528, 2.662, 19.653], [8.566, 6.423, 18.701], [8.572, 1.668, 23.926], [3.321, 6.59, 22.114], [6.822, 6.589, 22.114], [8.57, 9.357, 23.874], [8.572, 5.477, 22.401], [5.142, 1.693, 16.209], [10.322, 6.591, 22.11], [1.57, 1.666, 23.924], [1.613, 1.182, 18.294], [10.203, 5.145, 18.409], [1.569, 0.012, 20.271], [10.381, 3.816, 19.869], [3.322, 8.063, 23.501], [5.071, 1.667, 23.926], [6.848, 2.37, 18.231], [3.426, 5.385, 18.223], [10.321, 1.34, 22.114], [9.076, 6.106, 16.488], [6.981, 7.728, 18.028], [5.072, 6.917, 23.926], [5.15, 6.47, 18.495], [6.82, 9.312, 21.918], [10.32, 4.064, 21.92], [8.467, 10.483, 20.092], [6.835, 9.1, 19.798], [10.33, 4.236, 16.553], [6.823, 8.062, 23.501], [1.652, 8.069, 19.592], [4.342, 4.767, 15.644], [5.067, 4.108, 23.875], [8.568, 4.109, 23.876], [4.23, 7.433, 16.955], [6.822, 1.34, 22.114], [6.831, 5.184, 18.219], [8.574, 6.916, 23.926], [5.071, 0.226, 22.401], [8.573, 7.916, 20.1], [10.386, 0.059, 18.289], [3.321, 4.063, 21.916], [3.259, 4.012, 19.742], [6.831, 3.745, 19.797], [1.57, 0.227, 22.399], [1.759, 4.35, 16.194], [5.071, 5.477, 22.402], [5.071, 9.357, 23.874], [8.57, 0.228, 22.401], [6.821, 4.062, 21.918], [5.088, 5.24, 20.23], [3.23, 9.187, 19.84], [1.569, 9.357, 23.872], [5.492, 2.141, 13.392], [8.487, 5.172, 20.303], [3.322, 9.311, 21.917], [10.322, 2.813, 23.502], [10.418, 9.075, 19.739], [1.57, 5.477, 22.402], [1.57, 6.917, 23.926], [3.457, 2.625, 18.063], [1.05, 7.149, 16.091], [6.072, 9.712, 14.67], [3.507, 2.92, 15.983], [9.12, 8.585, 15.694], [5.039, 2.721, 19.958], [2.894, 6.183, 16.226], [6.844, 5.145, 15.476], [9.413, 4.023, 14.835], [8.136, 1.128, 13.159], [3.02, 2.36, 14.03], [7.94, 0.591, 16.179], [6.701, 1.108, 14.619], [4.45, 9.106, 12.272], [9.918, 7.907, 18.039], [7.261, 9.019, 16.298], [5.124, 7.912, 13.7], [1.696, 0.467, 14.393], [10.044, 2.602, 17.708], [4.97, 7.991, 19.769], [1.855, 1.536, 16.328], [1.445, 3.72, 11.868], [10.382, 4.069, 13.016]]}, "structure_after_r2SCAN": {"cell_angstrom": [10.5, 10.5, 29.0], "elements": "O O Si O O O O O O O Si O O O Si Si O O Si Si O O Si Si O O Si O Si Si O Si Si Si Si Si O Si Si O Si O Si O O O O O Si O O O O O O Si O O O O O O O Si O O Si O O O O O Hf O O Hf O O O O O Hf Hf Hf O Hf O O O O Hf O O O Hf O O Hf Hf O O O O O O O Hf O O O Hf Hf Hf O O O O O O O O Hf O O O Hf Hf Hf O Hf O Hf O O Hf O O O O Hf Hf Hf O O O O Zr O O Zr Pb O O O O Zr O O Zr Zr Pb O O O O Zr", "tags": "0101110100101101000010010111110001110000000001010000111101111101111110002112122122111122222122111122112112122111211221212211211212222112112212211111111111111111111111", "positions_angstrom": [[8.918, 8.432, 8.252], [3.523, 1.191, 11.662], [9.775, 1.052, 7.018], [8.046, 10.213, 9.978], [9.751, 8.302, 10.722], [5.805, 0.34, 10.919], [4.837, 8.443, 7.85], [3.169, 7.176, 13.891], [6.283, 1.078, 8.466], [0.777, 1.049, 6.431], [6.289, 6.522, 10.828], [5.702, 6.305, 5.422], [1.02, 10.21, 10.384], [4.978, 6.691, 9.869], [7.134, 6.383, 6.294], [0.347, 9.202, 11.466], [3.78, 4.45, 5.167], [2.109, 9.531, 5.306], [1.842, 8.138, 6.148], [5.511, 2.351, 7.82], [5.898, 6.813, 12.382], [2.535, 3.349, 7.121], [4.111, 5.93, 5.818], [7.987, 3.918, 10.316], [6.579, 3.515, 7.598], [10.137, 10.118, 12.611], [0.486, 1.153, 9.846], [4.036, 3.856, 11.619], [10.065, 7.753, 16.108], [8.472, 8.653, 9.784], [4.159, 5.885, 7.442], [8.142, 3.76, 7.32], [2.794, 3.078, 8.69], [9.633, 1.171, 12.548], [2.694, 4.602, 11.073], [1.984, 6.889, 12.744], [8.94, 2.442, 6.719], [2.239, 0.499, 6.004], [9.228, 8.556, 6.662], [8.087, 7.658, 5.892], [5.133, 6.892, 8.285], [8.111, 5.044, 6.295], [3.501, 2.99, 5.856], [4.367, 2.756, 8.889], [4.866, 2.257, 6.346], [10.064, 1.724, 11.057], [2.849, 6.98, 5.499], [9.018, 4.244, 11.516], [3.508, 9.333, 8.18], [3.264, 0.193, 7.286], [6.653, 6.576, 7.836], [2.259, 8.384, 7.717], [7.318, 7.675, 10.326], [2.711, 6.16, 11.5], [0.794, 5.96, 13.308], [4.291, 10.353, 11.115], [0.204, 7.961, 6.204], [2.568, 4.476, 9.472], [7.413, 2.39, 10.389], [6.818, 5.021, 10.561], [6.644, 7.53, 14.968], [0.123, 2.051, 13.507], [8.663, 4.085, 8.831], [6.943, 0.905, 9.947], [3.646, 9.776, 9.736], [1.45, 8.327, 12.229], [4.077, 2.501, 12.497], [1.761, 1.993, 9.317], [6.712, 10.514, 17.794], [9.102, 10.183, 6.409], [2.8, 1.732, 5.074], [9.939, 0.973, 8.638], [10.336, 8.336, 23.145], [5.18, 0.275, 19.888], [8.664, 2.929, 19.589], [6.835, 3.088, 23.147], [1.608, 5.346, 20.006], [1.588, 4.382, 23.519], [3.336, 1.613, 21.757], [3.352, 0.262, 17.967], [10.334, 9.588, 21.561], [3.336, 3.087, 23.145], [5.112, 1.561, 18.156], [8.568, 1.493, 18.028], [1.553, 2.944, 19.356], [8.587, 6.702, 18.364], [8.586, 1.943, 23.571], [3.336, 6.864, 21.759], [6.837, 6.863, 21.759], [8.584, 9.632, 23.519], [8.586, 5.751, 22.046], [5.156, 1.914, 15.94], [10.337, 6.866, 21.755], [1.585, 1.941, 23.569], [1.641, 1.453, 18.007], [10.252, 5.469, 18.094], [1.588, 0.285, 19.92], [10.398, 4.093, 19.524], [3.336, 8.337, 23.146], [5.085, 1.941, 23.571], [6.867, 2.648, 17.904], [3.443, 5.686, 17.885], [10.335, 1.614, 21.758], [9.11, 6.379, 16.152], [7.004, 8.002, 17.727], [5.086, 7.191, 23.571], [5.194, 6.742, 18.096], [6.835, 9.587, 21.562], [10.335, 4.338, 21.565], [8.477, 10.754, 19.751], [6.843, 9.368, 19.461], [10.36, 4.531, 16.276], [6.837, 8.336, 23.146], [1.647, 8.351, 19.217], [4.372, 4.956, 15.351], [5.082, 4.382, 23.52], [8.582, 4.383, 23.521], [4.352, 7.646, 16.446], [6.836, 1.614, 21.759], [6.865, 5.455, 17.843], [8.588, 7.191, 23.571], [5.086, 0.501, 22.046], [8.599, 8.186, 19.77], [10.398, 0.355, 17.968], [3.335, 4.337, 21.561], [3.278, 4.297, 19.408], [6.843, 4.025, 19.448], [1.584, 0.501, 22.044], [1.777, 4.546, 15.863], [5.085, 5.751, 22.047], [5.085, 9.631, 23.519], [8.584, 0.502, 22.046], [6.835, 4.336, 21.563], [5.123, 5.525, 19.857], [3.235, 9.445, 19.497], [1.584, 9.632, 23.517], [5.538, 2.359, 13.133], [8.497, 5.449, 19.95], [3.336, 9.586, 21.562], [10.336, 3.087, 23.147], [10.417, 9.353, 19.39], [1.585, 5.752, 22.047], [1.584, 7.191, 23.571], [3.467, 2.894, 17.764], [1.091, 7.38, 15.826], [6.077, 9.928, 14.526], [3.514, 3.153, 15.692], [9.218, 8.857, 15.299], [5.063, 2.992, 19.639], [2.904, 6.376, 15.928], [6.944, 5.327, 15.117], [9.352, 4.193, 14.64], [8.12, 1.31, 13.012], [3.048, 2.538, 13.774], [8.013, 0.856, 15.924], [6.665, 1.35, 14.451], [4.328, 9.268, 12.311], [9.886, 8.226, 17.673], [7.379, 9.256, 16.016], [5.098, 8.072, 13.698], [1.778, 0.61, 14.172], [10.097, 2.917, 17.449], [4.955, 8.263, 19.351], [1.883, 1.748, 16.043], [1.473, 3.813, 11.731], [10.41, 4.145, 12.872]]}, "run_times": ["melt and quench of 2 cells with the learned potential PET-MAD, 64 runs (166 atoms): 2,293 to 5,320 s each on 4 vCPUs (AMD EPYC, Intel Xeon).", "r²SCAN relaxation, 128 runs (166 atoms): 128 to 1,080 s each on 16 vCPUs (AMD EPYC, Intel Xeon).", "HSE06 single point, 4 runs (166 atoms): 468 to 737 s each on 16 vCPUs (AMD EPYC, Intel Xeon)."]}